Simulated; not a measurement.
{"stack": "HfO₂/SiO₂ on Si(001) (model 2)", "model": "The clean cell has 289 atoms and is 10.9 × 10.9 Å in the plane. It repeats 16 Å of Si, 6 Å of amorphous SiO₂, 11 Å of amorphous HfO₂ and 6 Å of amorphous SiO₂, with no vacuum. The cell is a periodic stack of 16 Å of Si(001), at its own r²SCAN lattice in the plane, and 11 Å of amorphous HfO₂, of about 9.3 g/cm³, with 6 Å of amorphous SiO₂ between them on each side. The channel's two faces have 24 Si–O and 4 Si–H bonds, and 2 Si–Si between their own atoms. The film has just enough oxygen to close every shell. The learned potentials NEP89 and PET-MAD melted the film and cooled it over about 160 ps, with restraints that kept the faces' chosen bonds, the layers and a small dipole, and kept it from crystallising. It was chosen from several such quenches for a clean gap and a weak field in the channel, in r²SCAN. r²SCAN made and undid 48 defects in it, to let it settle, and relaxed its atoms and its period. A real interface has many local structures, and this is only one model. The disorder of so small a cell leaves a built-in field of about 0.6 V/nm in the film, in HSE06, which shifts its levels with depth.", "method": "Plane-wave PAW DFT, with waves that fade out about a cutoff of 510 eV and end at 561, the one k-point (¼, ¼, ¼) and 0.01 eV of Gaussian smearing. The meta-GGA r²SCAN and the screened hybrid HSE06 each relaxed all the atoms, at a fixed lattice. A layer's band edges are calculated apart, in the same functional on a k-mesh, and lined up by the potential at its inner atoms. They are the bulk material's, and lack a thin layer's confinement, though a monolayer's are those of the lone sheet. A crystal's have r²SCAN's shift from spin–orbit coupling, which nothing else has, and a glass's lie in the tails of its bands. The edges of Si are its own crystal's, unstrained, over the whole zone and with r²SCAN's shift from spin–orbit coupling. The edges of amorphous SiO₂ are the mean highest filled and lowest empty levels of 6 bulk cells of about 110 atoms, less any on an atom that lacks a bond. They lie in its bands' tails, lack spin–orbit coupling, and in HSE06 scatter by 0.03 and 0.02 eV. Learned potentials quenched those cells, which were picked from more for a low energy and a wide gap, and DFT relaxed them. The edges of amorphous HfO₂ are the mean highest filled and lowest empty levels of 6 bulk cells of about 110 atoms. They lie in its bands' tails, lack spin–orbit coupling, and in HSE06 scatter by 0.10 and 0.05 eV. Learned potentials quenched those cells, which were picked from more for a low energy and a wide gap, and DFT relaxed them.", "known_errors": "Against 36 measured valence offsets at insulators, HSE06 was 0.73 eV off on average (36% of their size), mostly too low. That missed our marks, but beat predicting no change between like cases. Against 21 measured barriers for electrons, counted from either edge of the channel, HSE06 was 0.62 eV off on average (19% of their size). That missed our marks, but beat predicting no change between like cases. Laboratories differ by over 1 eV on several of these pairs, and many samples have an interlayer that these stacks lack. This stack's HSE06 barrier for holes from Si into amorphous SiO₂, as a mean over its interfaces, is 0.63 eV (14%) under the median of 4 laboratories' measurements. This stack's HSE06 barrier for holes from amorphous HfO₂ into amorphous SiO₂, as a mean over its interfaces, is 0.32 eV (32%) under the median of 2 laboratories' measurements. This stack's HSE06 barrier for electrons from the valence edge of Si into amorphous SiO₂, as a mean over its interfaces, is 0.60 eV (14%) under the median of 2 laboratories' measurements. So small an interface with a glass has a dipole of its own: over the unstrained models of SiO₂ on Si(001), HSE06's barrier for holes runs from 3.4 to 4.1 eV, a range of 18%. G₀W₀'s edges aren't shown to be better than the hybrids'. It has no vertex terms or vibrations, its gap of Si is 1.41 eV, or 26% over the 1.12 measured at room temperature, and a start from r²SCAN made seven crystals' gaps 6 to 15% narrower.", "band_offsets": [{"at": "interface 1, the upper (001) face of Si under SiO₂", "from": "Si", "into": "amorphous SiO₂", "barrier for holes, eV": {"HSE06": 3.96, "HISS": 4.47, "TASK": 3.73, "r²SCAN": 3.35}, "barrier for electrons, eV": {"HSE06": 2.39, "HISS": 2.67, "TASK": 3.76, "r²SCAN": 2.26}}, {"at": "interface 2, the first interface of SiO₂ with HfO₂", "from": "amorphous SiO₂", "into": "amorphous HfO₂", "barrier for holes, eV": {"HSE06": -0.55, "HISS": -0.62, "TASK": -0.57, "r²SCAN": -0.48}, "barrier for electrons, eV": {"HSE06": -1.37, "HISS": -1.56, "TASK": -2.61, "r²SCAN": -1.44}}, {"at": "interface 3, the second interface of SiO₂ with HfO₂", "from": "amorphous SiO₂", "into": "amorphous HfO₂", "barrier for holes, eV": {"HSE06": -0.84, "HISS": -0.97, "TASK": -0.84, "r²SCAN": -0.74}, "barrier for electrons, eV": {"HSE06": -1.08, "HISS": -1.22, "TASK": -2.34, "r²SCAN": -1.18}}, {"at": "interface 4, the lower (001) face of Si under SiO₂", "from": "Si", "into": "amorphous SiO₂", "barrier for holes, eV": {"HSE06": 3.72, "HISS": 4.21, "TASK": 3.48, "r²SCAN": 3.13}, "barrier for electrons, eV": {"HSE06": 2.63, "HISS": 2.92, "TASK": 4.01, "r²SCAN": 2.47}}], "layers": [{"material": "Si", "heights_angstrom": [0.2, 16.0], "bulk_gap_eV": {"HSE06": 1.13, "HISS": 1.41, "TASK": 1.0, "r²SCAN": 0.76}, "the edges' shifts by G₀W₀ from HSE06, in the bulk crystal, eV": {"valence": -0.55, "conduction": -0.27}, "HSE06's slope of an electron's energy along z, eV/nm, by a fit that is drawn towards zero where the sites scatter": -0.13}, {"material": "amorphous SiO₂", "heights_angstrom": [16.0, 22.2], "bulk_gap_eV": {"HSE06": 7.47, "HISS": 8.54, "TASK": 8.5, "r²SCAN": 6.36}, "HSE06's slope of an electron's energy along z, eV/nm, by a fit that is drawn towards zero where the sites scatter": 0.14}, {"material": "amorphous HfO₂", "heights_angstrom": [22.2, 32.8], "bulk_gap_eV": {"HSE06": 5.55, "HISS": 6.36, "TASK": 5.32, "r²SCAN": 4.44}, "HSE06's slope of an electron's energy along z, eV/nm, by a fit that is drawn towards zero where the sites scatter": 0.73}, {"material": "amorphous SiO₂", "heights_angstrom": [32.8, 39.2], "bulk_gap_eV": {"HSE06": 7.47, "HISS": 8.54, "TASK": 8.5, "r²SCAN": 6.36}, "HSE06's slope of an electron's energy along z, eV/nm, by a fit that is drawn towards zero where the sites scatter": -0.21}], "this_cell's_own_gap_at_its_k_point_eV": {"HSE06": 1.59, "HISS": 1.89, "TASK": 1.46, "r²SCAN": 1.18}, "structure_in_HSE06": {"lattice_angstrom": [[10.888, 0.0, 0.0], [0.0, 10.888, 0.0], [-0.264, -0.329, 39.035]], "symbols": ["Si", "Si", "Si", "Si", "Si", "Si", "Si", "Si", "Si", "Si", "Si", "Si", "Si", "Si", "Si", "Si", "Si", "Si", "Si", "Si", "Si", "Si", "Si", "Si", "Si", "Si", "Si", "Si", "Si", "Si", "Si", "Si", "Si", "Si", "Si", "Si", "Si", "Si", "Si", "Si", "Si", "Si", "Si", "Si", "Si", "Si", "Si", "Si", "Si", "Si", "Si", "Si", "Si", "Si", "Si", "Si", "Si", "Si", "Si", "Si", "Si", "Si", "Si", "Si", "Si", "Si", "Si", "Si", "Si", "Si", "Si", "Si", "Si", "Si", "Si", "Si", "Si", "Si", "Si", "Si", "Si", "Si", "Si", "Si", "Si", "Si", "Si", "Si", "Si", "Si", "Si", "Si", "Si", "Si", "Si", "Si", "O", "O", "O", "H", "O", "O", "O", "O", "O", "H", "O", "O", "O", "O", "O", "O", "O", "H", "O", "H", "O", "O", "O", "O", "O", "Si", "O", "O", "Hf", "O", "O", "O", "O", "Si", "Si", "Hf", "O", "Hf", "O", "O", "O", "O", "O", "O", "Hf", "Hf", "O", "O", "Si", "Si", "O", "Hf", "O", "Hf", "O", "O", "O", "O", "Si", "O", "O", "Hf", "O", "O", "Hf", "Si", "O", "O", "O", "O", "O", "O", "O", "Si", "O", "Hf", "O", "O", "O", "Si", "O", "O", "O", "O", "O", "Si", "Hf", "O", "O", "O", "O", "Hf", "O", "Hf", "O", "O", "O", "Hf", "O", "Si", "Hf", "Hf", "O", "O", "Si", "O", "Si", "O", "O", "O", "O", "O", "O", "O", "O", "O", "Hf", "Si", "O", "Si", "O", "Si", "O", "O", "O", "Si", "O", "O", "Hf", "O", "O", "Hf", "O", "O", "Hf", "O", "O", "O", "O", "O", "Hf", "O", "Hf", "O", "O", "O", "O", "O", "O", "O", "Si", "O", "O", "Hf", "O", "Hf", "O", "O", "O", "O", "Hf", "Hf", "Si", "O", "O", "O", "O", "O", "O", "O", "Hf", "Hf", "Hf", "Si", "Hf", "O", "Si", "O", "O", "Si", "Si", "O", "Hf", "Hf", "Si", "O", "O", "Hf", "O", "Si", "Si", "O", "O"], "positions_angstrom": [[1.58, 1.42, 0.74], [3.75, 3.71, 0.82], [1.65, 6.89, 0.62], [3.84, 9.18, 0.75], [7.36, 1.62, 0.66], [8.97, 3.43, 0.75], [6.84, 6.87, 0.69], [9.02, 9.17, 0.57], [-0.11, 2.52, 1.97], [2.67, -0.17, 2.05], [-0.12, 8.02, 1.75], [2.62, 5.31, 2.08], [5.47, 2.52, 1.87], [8.09, -0.14, 2.05], [5.37, 8.03, 2.09], [8.02, 5.23, 1.92], [1.21, 3.93, 3.35], [4.09, 1.2, 3.32], [1.22, 9.33, 3.27], [4.02, 6.62, 3.41], [6.69, 3.91, 3.33], [9.52, 1.14, 3.4], [6.7, 9.43, 3.41], [9.46, 6.63, 3.21], [-0.05, -0.22, 4.73], [2.66, 2.57, 4.64], [-0.13, 5.31, 4.68], [2.6, 8.0, 4.67], [5.35, -0.14, 4.77], [8.1, 2.55, 4.66], [5.36, 5.24, 4.74], [8.11, 8.0, 4.63], [1.33, 1.19, 6.02], [3.99, 3.9, 6.07], [1.26, 6.64, 6.04], [3.96, 9.35, 6.05], [6.74, 1.22, 6.06], [9.43, 3.92, 6.04], [6.75, 6.64, 6.02], [9.45, 9.33, 6.06], [-0.06, 2.55, 7.36], [2.63, -0.17, 7.42], [-0.08, 7.98, 7.42], [2.62, 5.29, 7.4], [5.38, 2.56, 7.42], [8.08, -0.17, 7.4], [5.35, 7.98, 7.37], [8.08, 5.28, 7.4], [1.27, 3.91, 8.74], [4.02, 1.18, 8.75], [1.27, 9.35, 8.77], [3.99, 6.64, 8.77], [6.73, 3.94, 8.79], [9.46, 1.2, 8.73], [6.71, 9.34, 8.74], [9.44, 6.62, 8.76], [-0.13, -0.2, 10.1], [2.66, 2.56, 10.08], [-0.1, 5.25, 10.11], [2.64, 8.01, 10.14], [5.36, -0.19, 10.09], [8.14, 2.59, 10.12], [5.35, 5.29, 10.13], [8.08, 7.98, 10.11], [1.27, 1.19, 11.36], [4.02, 3.9, 11.48], [1.23, 6.62, 11.45], [4.02, 9.37, 11.5], [6.77, 1.17, 11.38], [9.48, 3.94, 11.56], [6.73, 6.64, 11.49], [9.4, 9.34, 11.5], [0.02, 2.52, 12.8], [2.59, -0.12, 12.75], [-0.15, 7.94, 12.85], [2.6, 5.27, 12.78], [5.45, 2.5, 12.75], [8.04, -0.15, 12.83], [5.42, 8.03, 12.86], [8.05, 5.29, 12.92], [1.37, 3.85, 14.22], [3.97, 1.25, 14.08], [1.26, 9.36, 14.08], [4.0, 6.62, 14.08], [6.73, 3.81, 14.23], [9.49, 1.18, 14.11], [6.67, 9.48, 14.31], [9.34, 6.69, 14.35], [-0.24, -0.35, 15.42], [3.39, 3.11, 15.41], [-0.35, 4.93, 15.37], [2.81, 8.17, 15.36], [4.88, -0.35, 15.53], [8.38, 2.66, 15.53], [4.96, 4.89, 15.3], [8.28, 8.46, 15.68], [-1.35, -1.42, 15.99], [3.87, 9.29, 15.88], [-1.47, 3.86, 15.89], [0.41, 0.28, 16.61], [3.8, 2.7, 16.98], [0.44, 5.35, 16.71], [2.08, 7.47, 16.63], [5.05, 0.4, 16.97], [8.06, 1.9, 16.93], [5.26, 5.24, 16.72], [7.57, 8.32, 17.17], [2.47, 7.74, 39.32], [7.69, 7.65, 39.25], [2.41, 2.24, 39.41], [0.87, 0.45, 38.34], [3.95, 4.11, 38.5], [1.15, 5.89, 38.18], [4.2, 9.45, 38.58], [7.13, 0.67, 38.14], [9.08, 3.49, 38.4], [5.76, 6.06, 38.4], [8.99, 9.64, 38.19], [15.47, 0.67, 21.47], [12.21, -3.35, 36.13], [1.51, 12.14, 30.5], [12.82, 6.17, 36.77], [3.54, -4.71, 36.96], [-0.69, 3.82, 35.03], [17.57, 0.4, 25.24], [9.74, 13.21, 27.69], [13.81, 8.18, 23.53], [8.78, 2.44, 22.18], [4.47, 8.62, 29.64], [4.2, 11.05, 33.29], [4.75, -2.35, 19.87], [-0.37, 12.27, 29.46], [-14.54, 13.69, 28.31], [17.3, 8.14, 29.86], [6.14, 7.52, 25.29], [-7.29, 1.48, 19.14], [-2.68, -22.17, 26.56], [-5.67, 4.38, 25.86], [24.68, 3.28, 30.82], [-7.02, 14.4, 28.33], [22.0, 3.71, 27.03], [26.95, 6.3, 26.77], [8.27, 1.86, 25.27], [25.46, -8.07, 24.32], [0.03, 7.64, 35.12], [7.61, 1.46, 18.43], [-7.07, 6.56, 25.19], [9.11, 14.21, 23.92], [14.24, 0.98, 27.27], [1.2, -1.47, 27.17], [0.77, 11.29, 35.65], [-0.93, 6.6, 20.56], [-8.87, 6.57, 20.91], [22.43, -3.06, 25.62], [0.24, 1.12, 37.01], [-5.18, -0.84, 26.45], [7.91, 21.28, 35.84], [13.61, -3.16, 29.29], [1.63, 4.91, 35.79], [9.09, -2.23, 22.26], [7.52, 8.56, 26.43], [13.96, 6.18, 19.71], [26.73, -6.13, 32.14], [8.96, -3.17, 24.98], [17.21, 8.54, 19.49], [5.35, -14.33, 32.65], [3.17, 11.26, 34.57], [6.78, 30.95, 31.68], [-0.16, 17.32, 31.01], [7.68, -1.54, 22.7], [5.83, 1.97, 26.14], [24.68, 1.9, 29.18], [8.88, -2.29, 19.43], [16.25, -0.92, 23.67], [7.2, 14.87, 24.28], [7.58, 9.1, 18.6], [10.5, -0.4, 30.82], [-11.05, 22.93, 21.0], [5.07, -5.14, 22.81], [11.45, -2.11, 20.31], [0.74, -8.23, 36.88], [20.13, 5.14, 34.87], [1.39, 13.62, 32.03], [2.04, 14.22, 26.15], [14.72, 6.21, 28.26], [18.96, 10.02, 24.12], [19.9, -5.53, 33.3], [9.98, 6.34, 26.13], [5.33, 20.87, 33.75], [11.13, -5.65, 21.82], [-5.24, 3.21, 30.27], [6.05, 1.48, 23.47], [10.5, 13.73, 31.05], [12.44, 17.42, 32.27], [0.8, 4.58, 32.49], [15.54, 1.68, 17.89], [3.92, 13.64, 26.42], [6.14, 13.77, 32.32], [2.22, -0.11, 20.95], [1.11, -8.16, 28.54], [10.34, -2.99, 19.6], [13.61, 6.05, 30.54], [4.74, 6.02, 33.18], [16.5, 5.76, 34.5], [-3.04, 14.68, 31.37], [5.94, 6.04, 29.99], [13.21, -11.75, 29.21], [-4.6, 7.77, 27.83], [22.45, -0.87, 22.7], [11.46, 7.36, 22.98], [0.65, 27.0, 25.37], [-6.28, -10.04, 29.44], [12.52, 21.09, 31.2], [8.35, -0.03, 37.32], [9.53, 1.07, 37.12], [12.08, -4.41, 17.52], [9.91, -1.99, 35.23], [5.41, 5.11, 21.29], [9.1, -6.4, 25.91], [6.77, 5.8, 20.77], [0.02, 7.36, 18.21], [19.44, -1.35, 34.61], [19.76, 5.44, 29.77], [0.07, 10.95, 27.89], [1.96, 17.45, 24.48], [19.51, 11.66, 29.66], [19.44, 19.32, 30.08], [7.17, 4.49, 29.53], [6.09, 2.06, 18.58], [-10.9, -7.16, 23.08], [19.14, -15.07, 21.69], [7.4, 8.44, 34.17], [6.98, -0.42, 21.75], [-10.14, 8.0, 28.48], [5.57, 3.56, 21.68], [4.67, 1.64, 32.87], [10.38, 8.86, 24.04], [-4.08, 29.73, 22.64], [-1.08, 11.72, 26.3], [-0.2, 27.31, 27.87], [3.9, 7.42, 19.07], [23.8, 5.03, 23.13], [23.91, 5.64, 18.53], [0.58, -3.3, 33.62], [-0.42, 3.8, 20.57], [34.32, 1.59, 22.93], [0.8, 3.57, 35.55], [7.0, 11.99, 31.52], [4.24, -13.4, 21.42], [16.29, 3.54, 23.62], [10.76, 2.41, 25.21], [8.53, 10.32, 31.26], [15.03, -0.94, 19.39], [7.87, 4.97, 35.7], [7.58, -0.18, 18.5], [17.44, 14.21, 34.19], [7.17, 3.6, 26.4], [20.59, -6.18, 31.58], [9.64, 2.39, 20.81], [5.49, 4.26, 36.52], [8.85, -11.43, 33.24], [1.14, 11.65, 32.93], [-9.08, -2.66, 31.11], [24.95, 6.23, 33.38], [0.06, 10.25, 25.44], [10.02, 6.36, 35.54], [-6.4, 10.13, 28.14], [23.39, 3.19, 24.13], [4.92, -14.05, 23.63], [14.52, 0.33, 20.23], [23.73, -2.38, 21.73], [12.48, 2.63, 34.4], [5.67, 0.21, 22.52], [13.98, 8.8, 27.23], [25.95, 5.16, 20.26], [-6.2, 5.18, 37.56], [1.01, 0.55, 21.92], [30.97, 5.45, 22.79], [6.61, 1.27, 29.58], [9.92, -3.78, 29.3], [6.18, -2.14, 33.14], [14.26, -0.5, 32.09], [8.65, 12.91, 19.54], [15.02, 4.79, 30.02], [-4.42, -0.76, 29.08], [12.57, 0.94, 34.44], [6.39, 4.54, 35.21], [-4.04, 5.23, 27.54], [-12.8, 7.56, 27.48]]}, "run_times": ["r²SCAN relaxation (289 atoms): 183 s on 16 vCPUs (AMD EPYC).", "r²SCAN single point with a search for lower states in the DFT code (289 atoms): 187 s on 32 vCPUs (AMD EPYC).", "HSE06 relaxation (289 atoms): 627 s on 32 vCPUs (AMD EPYC).", "HSE06 single point with a search for lower states in the DFT code (289 atoms): 73 s on one H200.", "HISS single point with a search for lower states in the DFT code (289 atoms): 122 s on one H200.", "TASK single point with a search for lower states in the DFT code (289 atoms): 224 s on 32 vCPUs (AMD EPYC)."]}